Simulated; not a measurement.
{"formula": "Zn2SnGeP4", "space_group": "I-4", "property": "surface energy and band edges", "of": {"face": "(1 1 0)", "terminations": ["P, with ZnGe at 0.09 Å beneath it as cut", "ZnSnP2, with P at 1.87 Å beneath it as cut"]}, "method": {"name": "r²SCAN on a slab, with HSE06 for the band edges that are marked so", "program": "dft", "known_error": "In our tests on ten faces, ionisation energies were on average 0.4 eV off in HSE06 and 0.8 in r²SCAN, and up to 1.1 and 1.7 too low (MgO), and seven faces' affinities 0.3 and 0.4 eV off on average, and up to 0.9 and 1.2; the surface energy is untested."}, "notes": ["The band edges are the crystal's own, and leave out the face's states in the gap, which either side may hold.", "The cut breaks 4.6 Zn–P (2.36 to 2.39 Å), 2.3 Ge–P (2.34 Å) and 2.3 Sn–P (2.51 Å) bonds per nm², for the two new faces together.", "The slab's two sides differ, so its energy and stress are their means, and any pair of numbers is in the order of the terminations.", "The slab is bare and stoichiometric. A learned potential (PET-OMat) chose its cut and starting positions, from which r²SCAN relaxed it, with its middle held. A reconstruction may have been missed.", "The values leave out spin–orbit coupling.", "The remaining notes are on the crystal's structure and ground state.", "The gap in r²SCAN is typically 20 to 30% too narrow, by our tests."], "structure": {"cell": {"a": 5.548, "c": 11.036}, "sites": [["Zn", "2a", 0, 0, 0], ["Zn", "2c", 0, 0.5, 0.25], ["Sn", "2b", 0, 0, 0.5], ["Ge", "2d", 0, 0.5, 0.75], ["P", "8g", 0.2349, 0.2417, 0.8694]], "relaxed_in": "r²SCAN", "starting_structure": "a calculated one from the Open Quantum Materials Database", "slab": {"atoms": 40, "thickness_A": 19.6, "surface_cell": {"a": 6.77, "b": 6.77, "gamma": 109.2}}}, "values": {"mean_surface_energy_J_per_m2": 0.85, "ionisation_energy_eV": [5.51, 5.32], "electron_affinity_eV": [4.1, 3.92], "ionisation_energy_hse06_eV": [5.75, 5.56], "electron_affinity_hse06_eV": [3.86, 3.67], "empty_surface_states_below_conduction_bottom_eV": 0.67, "mean_tensile_surface_stress_averaged_over_directions_N_per_m": 0.6, "outer_atoms_move_out_from_slab_middle_A": [{"P": 0.1}, {"P": {"least": 0.07, "greatest": 0.29}, "Zn": -0.42, "Sn": -0.39}]}, "ground_state": {"method": "r²SCAN", "program": "dft", "energy_above_hull_meV_per_atom": 7, "magnetic_order": "none"}, "run_times": {"this_property": ["The learned potential PET-OMat, first guess at the structure, which DFT may not use (8 atoms): 9 s on 4 vCPUs (AMD EPYC).", "The learned potential PET-OMat, screening and relaxations of candidate slabs, 3 runs (at most 128 atoms): from 64 s (1 face) to 6.0 min (14 faces) on 16 vCPUs (AMD EPYC), summing to 8.6 min.", "r²SCAN single point, 34 runs: from 11 s (48 atoms, 4 k-points, cell with vacuum) to 5.9 min (80 atoms, 50 k-points, cell with vacuum) on 16 vCPUs (AMD EPYC), summing to 38 min.", "r²SCAN single point, 8 runs: from 7 s (8 atoms, 63 k-points) to 31 s (24 atoms, 9 k-points, cell with vacuum) on 4 vCPUs (AMD EPYC), summing to 2.4 min.", "r²SCAN relaxation in a fixed cell, 14 runs (cell with vacuum): from 15 s (24 atoms, 9 k-points, 7 steps) to 4.2 min (80 atoms, 21 k-points, 6 steps) on 16 vCPUs, summing to 17 min.", "r²SCAN single point with band energies, 4 runs (cell with vacuum): from 61 s (40 atoms, 9 k-points, bands at 20 k-points) to 3.5 min (64 atoms, 18 k-points, bands at 22 k-points) on 16 vCPUs, summing to 8.3 min.", "r²SCAN single point with band energies, 2 runs (8 atoms, bands at 1 k-point): 7 s (5×5×5 k-mesh) and 7 s (4×4×4 k-mesh) on 4 vCPUs (AMD EPYC).", "HSE06 single point with band energies (8 atoms, 5×5×5 k-mesh, bands at 3 k-points): 37 s on 16 vCPUs (AMD EPYC).", "HSE06 single point, 6 runs (cell with vacuum): from 2.7 min (24 atoms, 4 k-points) to 62 min (48 atoms, 8 k-points) on 16 vCPUs (AMD EPYC), summing to 2.2 h.", "Together these used 55 vCPU-hours.", "These runs were for 7 cuts of its faces together."]}}